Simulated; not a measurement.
{"formula": "Ba5In9", "space_group": "Cmcm", "property": "relaxed structure and formation energy", "method": {"name": "r²SCAN", "program": "dft", "known_error": "On alloys and other crystals with few anions or none in our tests, it missed measured formation enthalpies by 0.05 eV per atom and volumes by 1.5% on average. Its competing phases and elements may have used any of our builds. Put on one zero, their energies agreed within 0.13 meV per atom in nine of ten, but about one magnetic run in fifty ended in another state."}, "notes": ["A learned potential took the relaxation's first steps, and DFT finished it. No distortion of lower symmetry was looked for, except any that an order of spins or orbitals brings, so the crystal may be unstable against one.", "The hull is built from a list of measured and predicted phases of these elements, in the same method. Most of those were relaxed by a learned potential and then loosely by DFT, which in a few left the potential's cell as it was.", "The states at the Fermi level are averaged over about 0.1 eV.", "A label such as Ba1 counts that element's sites, in the structure's order.", "The formation energy is relative to bcc Ba and tetragonal In.", "Our list of phases has no other structure of this formula, so none was compared."], "values": {"formation_energy_eV_per_atom": -0.646, "energy_above_hull_meV_per_atom": 0, "cohesive_energy_eV_per_atom": 2.92, "band_gap_eV": 0.0, "states_at_fermi_level_per_eV_per_atom": 0.27, "unenhanced_sommerfeld_coefficient_mJ_per_K2_per_mol_of_atoms": 0.63, "density_g_per_cm3": 6.03, "volume_Å3_per_atom": 33.84, "magnetic_order": "none", "dimensions_of_bonding": 3, "is_polar": false, "nearest_neighbours_Å": {"In–In": 3.03, "Ba–In": 3.54}, "neighbours": {"Ba1": "9 In (3 at 3.63, 2 at 3.76 and 4 at 3.84 Å) and 6 Ba (2 at 4.25 and 4 at 4.48 Å)", "Ba2": "11 In at 3.57 to 3.91 Å and 4 Ba (1 at 4.25, 1 at 4.38 and 2 at 4.48 Å)", "Ba3": "12 In at 3.54 to 3.93 Å and 4 Ba (2 at 4.36, 1 at 4.38 and 1 at 4.42 Å)", "In1": "2 In at 3.03 Å (120° apart) and 7 Ba (3 at 3.63 and 4 at 3.71 Å)", "In2, In3, In4 and In5": "4 In at 3.03 to 3.14 Å and 6 Ba at 3.54 to 3.93 Å"}, "lowest_mixture_of_other_formulas": [{"formula": "BaIn2", "space_group": "Imma", "share_of_atoms": 0.857, "formation_energy_eV_per_atom": -0.655, "structure_is_from": "the Materials Project"}, {"formula": "BaIn", "space_group": "Cmcm", "share_of_atoms": 0.143, "formation_energy_eV_per_atom": -0.579, "structure_is_from": "the Materials Project"}], "energy_above_that_mixture_meV_per_atom": -1}, "structure": {"cell": {"a": 5.224, "b": 12.305, "c": 29.481}, "sites": [["Ba", "4c", 0, 0.1242, 0.25], ["Ba", "8f", 0, 0.1577, 0.6667], ["Ba", "8f", 0, 0.3509, 0.5418], ["In", "4c", 0, 0.4193, 0.25], ["In", "8f", 0, 0.047, 0.5475], ["In", "8f", 0, 0.131, 0.1224], ["In", "8f", 0, 0.3642, 0.0849], ["In", "8f", 0, 0.4577, 0.661]], "relaxed_in": "r²SCAN", "before_relaxation": {"source": "a calculated one from the Open Quantum Materials Database", "space_group": "Cmcm", "cell": {"a": 5.238, "b": 12.296, "c": 29.444}, "sites": [["Ba", "4c", 0, 0.1244, 0.25], ["Ba", "8f", 0, 0.158, 0.6679], ["Ba", "8f", 0, 0.3476, 0.541], ["In", "4c", 0, 0.4177, 0.25], ["In", "8f", 0, 0.046, 0.5477], ["In", "8f", 0, 0.1333, 0.123], ["In", "8f", 0, 0.3654, 0.0849], ["In", "8f", 0, 0.4559, 0.6613]]}}, "notes_on_the_results": {"notes": ["No moments survive from a start with parallel spins."]}, "run_times": {"relaxation_and_ground_state": ["The learned potential PET-MAD, first guess at the structure, which DFT may not use (28 atoms): 18 s on 4 vCPUs (AMD EPYC).", "r²SCAN single point, 4 runs (28 atoms): from 11 s (15 k-points, spin-polarised) to 32 s (40 k-points, spin-polarised, light settings) on 16 vCPUs, summing to 77 s.", "r²SCAN relaxation (28 atoms, 48 k-points, 5 steps): 34 s on 16 vCPUs (Intel Xeon).", "r²SCAN single point with band energies (28 atoms, 48 k-points, bands at 76 k-points): 54 s on 16 vCPUs (Intel Xeon).", "Together these used 45 vCPU-minutes."]}}